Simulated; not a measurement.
{"formula": "CuAl2Si2O7F2", "space_group": "Pnma", "property": "effective masses", "method": {"name": "r²SCAN without spin–orbit coupling or phonons, as the bare bands' conductivity masses, averaged over each edge's carriers at 300 K", "program": "The DFT code and BoltzTraP2 26.3.1", "known_error": "We have no test on magnets or on bands as narrow as its electrons' and holes', whose masses depend strongly on the functional, and whose real carriers often hop as small polarons."}, "notes": ["A carrier's mass is the harmonic mean over directions.", "The distance to the next band is the least at one k-point, among the states within 0.1 eV of the edge.", "The moments are held in their order, which a real crystal may have lost at 300 K. Another order, even of nearly the same energy, can halve or double a heavy mass.", "Values are capped at 50 mₑ. A heavier mass is only rough, and the interpolation's noise can make it far too light.", "Coordinates of k are in the reciprocal axes of the conventional cell.", "The remaining notes are on the crystal's structure and ground state.", "r²SCAN can choose the wrong magnetic order, or give one to a crystal that really has none."], "caution": "Some of these results are doubtful; see the notes after them.", "values": {"electron_mass_mₑ": "over 50", "electron_masses_by_direction_mₑ": {"along c": "over 50", "along a": "over 50", "along b": "over 50"}, "electron_density_of_states_mass_mₑ": 21, "effective_density_of_conduction_states_at_300_K_per_cm3": 2.4e+21, "conduction_bottom_at": "zone-boundary point k = (0.5, 0, 0)", "distance_to_the_next_conduction_band_of_its_spin_eV": 0.0, "hole_mass_mₑ": 44, "hole_masses_by_direction_mₑ": {"along c": 28, "along a": 40, "along b": "over 50"}, "hole_density_of_states_mass_mₑ": 19, "effective_density_of_valence_states_at_300_K_per_cm3": 2.1e+21, "valence_top_at": "zone-boundary point k = (0.5, 0.5, 0.5)", "distance_to_the_next_valence_band_of_its_spin_eV": 0.0}, "structure": {"cell": {"a": 8.866, "b": 14.056, "c": 4.757}, "sites": [["Cu", "4c", 0.1449, 0.25, 0.1381], ["Al", "8d", 0.1312, 0.0498, 0.0957], ["Si", "8d", 0.0616, 0.6464, 0.4044], ["O", "4c", 0.4753, 0.25, 0.7564], ["O", "8d", 0.0134, 0.5582, 0.2001], ["O", "8d", 0.0343, 0.1438, 0.3043], ["O", "8d", 0.2425, 0.6464, 0.4666], ["F", "8d", 0.2463, 0.5316, 0.8952]], "relaxed_in": "r²SCAN", "starting_structure": "a calculated one from the Materials Project"}, "ground_state": {"method": "r²SCAN", "program": "dft", "energy_above_hull_meV_per_atom": 7, "magnetic_order": "antiferromagnetic"}, "notes_on_the_results": {"notes": ["Electrons, whose edge lies at the zone-boundary point k = (0.5, 0, 0): 96 mₑ along c, 200 along a and 260 along b, with a harmonic mean of 150. Their density-of-states mass, with all bands and valleys, is 20.9 mₑ. At the edge's own wavevector, the next band of its spin lies 0.02 eV higher. Among the states within 0.1 eV of the edge, that vertical distance falls to zero.", "Holes, whose edge lies at the zone-boundary point k = (0.5, 0.5, 0.5): 28.1 mₑ along c, 40.4 along a and 130 along b, with a harmonic mean of 44.0. Their density-of-states mass, with all bands and valleys, is 19.1 mₑ. Two bands of one spin meet at the edge.", "The gap of these bands, 2.14 eV, is well under HSE06's, 4.65, but HSE06 can overstate the gaps of such compounds, so either may be the nearer.", "The interpolation failed our checks on a uniform k-mesh of 135 points, so these masses are from one of 240, with any finer points near the band edges.", "The remaining notes are on the crystal's structure and ground state.", "Without a U, the gap in r²SCAN of a compound with moments on an open d shell can be several times too narrow."]}, "run_times": {"this_property": ["r²SCAN single point with band energies, 13 runs (56 atoms, 72 k-points, spin-polarised): from 77 s (bands at 1 k-point) to 5.9 min (bands at 160 k-points) on 16 vCPUs (AMD EPYC), summing to 49 min.", "BoltzTraP2, band interpolation and Boltzmann transport, 2 runs (56 atoms, 20 bands): 4 s (119 irreducible k-points) and 5 s (30 irreducible k-points) on 4 vCPUs (AMD EPYC).", "Together these used 13 vCPU-hours."]}}